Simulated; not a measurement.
{"formula": "Ca3Ag3Al8", "space_group": "Immm", "property": "optical response and colour of a metal", "method": {"name": "r²SCAN", "program": "dft", "known_error": "In our tests on 21 metals, its reflectance near 633 nm missed the measured one by 4 percentage points in the median, but by 19 to 28 in copper, TiN and AuAl₂, and in an earlier test by 38 in VN."}, "notes": ["The spectrum is that of independent particles, without local fields or spin–orbit coupling. The free electrons' damping isn't calculated, but taken as 0.1 eV. The transitions between bands are smeared by 0.1 eV, and their lifetimes, which would smooth peaks and dips, are left out.", "A reflectance is a flat surface's at normal incidence, and the colour is that of its mirror reflection in daylight. They and ε are means over polarisations. The film is free-standing and has that mean ε, and the sunlight is AM1.5G. The sphere is far smaller than the wavelength, and a value for a range is a mean over photon energy. The dip is the lowest clear local minimum from 390 to 750 nm, and its place is only rough.", "r²SCAN puts the filled d bands of Ag too high, so any transitions from them begin too low, in a true metal by some tenths of an eV.", "The lowest plasmon is taken as the first energy at which ε₁ rises through zero with an ε₂ under 2, or under 5 if that zero is sharp. The strongest peak of energy loss can lie far higher. Over 8 eV ε₁ often grazes zero, so the plasmon can be many eV wide, and another zero could have counted. Its energy hasn't been tested against measurement."], "values": {"unscreened_plasma_energy_of_free_electrons_eV": 4.1, "least_unscreened_plasma_energy_over_polarisations_eV": 3.77, "polarisation_of_plasmon_and_onset": "along a", "lowest_plasmon_eV": 12.81, "interband_onset_eV": null, "reflectance_percent": {"450 nm": 61, "550 nm": 60, "633 nm": 60, "650 nm": 60}, "permittivity_at_633_nm": {"ε1": -3.5, "ε2": 26}, "dip_in_reflectance": {"wavelength_nm": 600, "reflectance_percent": 60}, "interband_ε2": {"0.5 eV": 31, "0.75 eV": 22, "1 eV": 29, "1.25 eV": 46, "1.5 eV": 33, "2 eV": 25, "3 eV": 17, "5 eV": 4.4}, "plasmonic_quality_−ε1/ε2_at_633_nm": 0.13, "colour_CIELAB": {"L*": 82, "a*": 0, "b*": -1, "C*": 1}, "sunlight_absorbed_by_an_opaque_piece_percent": 38, "daylight_through_a_10_nm_film_percent": 18, "width_of_hyperbolic_range_eV": 0.0, "absorption_of_a_small_sphere_in_water_um2_per_um3": {"400 to 700 nm": 12, "700 to 1350 nm": 3.8}, "mean_interband_ε2_from_800_to_2500_nm": 32}, "structure": {"cell": {"a": 4.401, "b": 10.127, "c": 12.664}, "sites": [["Ca", "2a", 0, 0, 0], ["Ca", "4i", 0, 0, 0.3045], ["Ag", "2d", 0.5, 0, 0.5], ["Ag", "4h", 0, 0.2035, 0.5], ["Al", "8l", 0, 0.2809, 0.1315], ["Al", "8l", 0, 0.3673, 0.3373]], "relaxed_in": "r²SCAN", "starting_structure": "a calculated one from the Alexandria database"}, "ground_state": {"method": "r²SCAN", "program": "dft", "energy_above_hull_meV_per_atom": 30, "magnetic_order": "none"}, "notes_on_the_results": {"notes": ["The free electrons' plasma energy is 4.10 eV (4.4 along a, 3.8 along b and 4.1 along c). The plasmon is given for light polarised along a, where the crystal conducts best. That polarisation's ε₁ first rises through zero at 0.82 eV, but with an ε₂ of 20 that is too damped to count as a plasmon. The lowest zero that is sharp, or has little loss, is the plasmon at 12.81 eV.", "Up to 8 eV, the mean ε₂ of the transitions between bands has a local peak of 46 at 1.2 eV. For light polarised along a, the ε₂ of the transitions between bands is already over 1 at 0.3 eV, the lowest energy that is looked at, so no onset is given. A clear window, in which it stays under 1 just above the plasmon, is looked for only where the plasmon lies under 5 eV.", "At 633 nm, depending on the polarisation, it reflects 61% along a, 63% along b and 57% along c, a contrast of 5 points by the unrounded values.", "The absorption of a small sphere of it in water has no strong, clear peak between 0.5 and 5 eV, but rises to 119 μm² per μm³ by 5 eV. The sphere's plasmon needs ε₁ near −3.5 and a small ε₂.", "From 1.27 eV to 1.70 eV, ε₁ is negative for one polarisation and positive for another, and that is the widest of several such stretches. But to count as hyperbolic it has to be larger in size than ε₂ in both, and no such range is 0.05 eV wide. Within that stretch it comes nearest at 1.53 eV, where ε is 10 + 36i along a, −0.45 + 29i along b and −9.6 + 34i along c."]}, "run_times": {"this_property": ["r²SCAN single point with independent-particle optics (14 atoms, 288 k-points, 144-point k-mesh for the optics, 153 bands, k·p interpolation between the k-points): 42 s on 16 vCPUs (AMD EPYC)."]}}